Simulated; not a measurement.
{"material": "amorphous Ga₈Se₆₂S₃₀", "family": "selector and phase-change alloys", "design": {"base": "Se", "second": "S", "second_percent": 30, "third": "Ga", "third_percent": 8, "fourth": null, "fourth_percent": 0}, "nominal_atomic_percent": {"Ga": 8.0, "S": 30.0, "Se": 62.0}, "method": "One cell of this glass, which learned potentials quenched from the melt and DFT then relaxed. One cell's values scatter about the glass's. The melts were cooled under a load, which was chosen to bring six trial glasses near their measured densities. So fast a quench leaves more disorder than a real glass has, and the composition may really crystallise or unmix. VASP then calculated the cells in r²SCAN+rVV10 at one k-point, without spin. A learned potential proposes how the ions follow a strain or a field, and directions in which it slides are pinned. That can leave one cell's modulus a fifth too high. The moduli are Voigt's averages, an upper bound. Neighbours are counted within 0.4 Å of the sum of their covalent radii but not across four-membered rings, and their means are over the atoms. The mean bond length averages each kind of bond's median. The formation energy is from the elements' crystals and molecules, with no correction. The electrons' responses are plain r²SCAN's. The spectrum is of independent electrons on a finer mesh, with the empty bands raised by HSE06's shift. Tauc's line is fitted where α is 100,000 to 400,000 per cm. The index is at 1550 nm, from that spectrum alone. The index leaves out the defects' absorption, below the Tauc gap or under 0.25 eV in r²SCAN. A nearly gapless cell's index can be a fifth from the others'.", "check_against_measurements": {"summary": "Against measurements on chalcogenide films and glasses, this method's mean error, and its root-mean-square error in a change, were: density 3% low and 4% (32 cases, and 1 with no value); Young's modulus 14% low and 20% (32 cases); index 7% high and 11% (18 cases); dielectric constant κ 4% high and 24% (8 cases, and 2 with no value); Tauc gap 22% low and 29% (27 cases). Over amorphous materials of all sorts, they were 1% high and 2% for 50 bond lengths, and 1% high and 13% for 53 coordination numbers. Between like materials the Tauc gap did no better than predicting no change. There were too few cases to judge dielectric constant κ. No formation energy or thermal conductivity was compared.", "properties": {"density": {"bar": "met", "least_change_taken_as_resolved": "10%"}, "Young's modulus": {"bar": "missed, with an error in a change of 20%, against a bar of 13% and 44% for predicting no change", "least_change_taken_as_resolved": "22%"}, "refractive index": {"bar": "missed, with an error in a change of 11%, against a bar of 3.5% and 22% for predicting no change", "least_change_taken_as_resolved": "13%"}, "mean bond length": {"bar": "missed, with an error in a change of 2.7% among films, against a bar of 2% and 22% for predicting no change", "least_change_taken_as_resolved": "4%"}, "mean coordination number": {"bar": "missed, with an error in a change of 13% (15% among films), against a bar of 10% and 69% for predicting no change", "least_change_taken_as_resolved": "17%"}}, "failed": {"Tauc gap, between like materials": "an error in a change of 29%, against a bar of 9% and 24% for predicting no change"}}, "atoms_in_the_cell": {"Ga": 8, "S": 30, "Se": 62}, "density_g_per_cm3": 3.687, "youngs_modulus_gpa": 14.407, "mean_coordination": 2.18, "mean_bond_length_angstrom": 2.293, "formation_energy_ev_per_atom": -0.016, "refractive_index": 2.591, "tauc_gap_ev": 1.217, "bulk_modulus_gpa": 11.91, "shear_modulus_gpa": 5.548, "hse06_gap_between_levels_at_gamma_ev": 0.265, "failures": ["It gave no response to a field. Its gap in r²SCAN is under 0.25 eV, which is too narrow for a finite field."], "structure_from_the_learned_potential": {"cubic_cell_side_angstrom": 14.263, "positions_angstrom": {"Ga": [[3.526, 11.164, 10.835], [6.945, 10.537, 2.092], [3.032, 6.885, 12.165], [4.927, 7.713, 0.56], [8.275, 7.449, 1.137], [4.955, 7.885, 4.172], [11.067, 6.049, 3.308], [10.156, 9.751, 3.4]], "S": [[13.103, 6.97, 3.047], [1.012, 6.78, 11.081], [4.526, 5.337, 11.255], [8.667, 6.01, 13.698], [7.36, 13.986, 9.478], [3.722, 9.612, 7.428], [5.517, 4.283, 7.41], [0.377, 11.103, 0.178], [14.003, 12.816, 5.775], [4.958, 9.32, 2.338], [11.286, 10.862, 6.59], [11.556, 10.429, 1.722], [6.415, 6.215, 4.645], [3.324, 13.223, 9.676], [6.663, 1.736, 5.789], [6.193, 12.843, 6.472], [5.714, 8.823, 12.928], [1.636, 10.031, 10.107], [10.731, 5.545, 5.496], [1.692, 8.651, 4.096], [11.856, 9.704, 4.972], [8.084, 9.575, 0.429], [6.828, 12.493, 10.81], [4.24, 8.685, 11.477], [9.37, 7.582, 3.17], [5.792, 1.676, 2.152], [3.137, 3.608, 2.017], [11.121, 14.155, 2.144], [11.568, 1.533, 5.287], [9.352, 0.842, 12.605]], "Se": [[9.968, 2.053, 6.673], [1.492, 1.921, 5.881], [3.736, 11.509, 4.303], [11.926, 13.611, 10.797], [10.077, 12.258, 10.671], [13.358, 1.958, 8.757], [6.144, 12.592, 0.911], [12.745, 4.899, 6.084], [12.917, 6.141, 8.052], [2.846, 6.811, 3.802], [0.948, 4.588, 11.067], [6.198, 6.313, 6.859], [3.064, 2.184, 10.867], [5.053, 13.8, 2.555], [0.685, 8.329, 6.029], [7.907, 5.913, 10.18], [0.163, 11.502, 10.825], [1.988, 0.106, 10.972], [6.715, 1.619, 10.35], [8.206, 10.961, 4.066], [3.768, 2.312, 13.109], [8.76, 9.188, 11.507], [8.977, 13.842, 1.46], [0.083, 11.708, 3.848], [8.825, 2.379, 11.191], [12.039, 0.089, 8.505], [3.394, 4.357, 8.006], [7.636, 8.204, 9.709], [5.445, 9.47, 6.006], [12.705, 10.47, 8.132], [14.095, 1.983, 13.08], [10.36, 4.003, 2.29], [0.98, 0.708, 0.422], [2.525, 7.792, 7.409], [1.275, 1.251, 8.069], [11.569, 4.881, 9.504], [10.784, 9.945, 10.593], [2.115, 4.255, 6.07], [11.471, 8.761, 0.337], [7.382, 14.0, 5.039], [0.146, 1.432, 2.452], [12.088, 3.614, 0.825], [2.072, 12.729, 3.142], [2.394, 10.292, 14.144], [0.837, 4.095, 13.385], [11.273, 3.975, 12.89], [4.585, 2.775, 3.582], [13.302, 7.331, 0.9], [9.365, 5.034, 8.612], [13.419, 10.443, 12.708], [5.7, 11.021, 9.618], [0.516, 11.726, 7.437], [3.511, 12.05, 13.078], [1.114, 3.64, 2.714], [2.738, 6.82, 0.222], [11.184, 13.832, 4.291], [8.476, 1.527, 0.321], [4.064, 13.093, 6.079], [6.344, 6.071, 1.518], [5.317, 4.073, 12.831], [10.61, 6.2, 12.688], [8.33, 3.099, 5.325]]}}, "structure_relaxed_by_dft": {"cubic_cell_side_angstrom": 14.243, "positions_angstrom": {"Ga": [[3.725, 11.41, 10.812], [6.74, 10.414, 2.109], [3.391, 6.402, 11.996], [4.831, 7.587, 0.465], [8.246, 7.56, 0.999], [4.747, 7.72, 4.159], [10.762, 5.89, 3.181], [9.885, 9.669, 3.673]], "S": [[12.913, 6.615, 3.034], [1.555, 5.984, 10.625], [5.032, 4.762, 11.664], [8.877, 6.268, 13.444], [7.505, 14.023, 9.422], [3.485, 9.249, 7.509], [5.742, 4.438, 7.568], [0.525, 11.291, 0.11], [0.163, 13.213, 5.668], [4.804, 9.143, 2.27], [11.334, 11.028, 6.402], [11.438, 10.543, 2.205], [6.305, 6.121, 4.575], [3.26, 13.425, 9.822], [6.585, 1.753, 6.007], [5.877, 12.81, 6.683], [5.67, 8.666, 12.802], [1.915, 10.096, 10.346], [10.61, 5.196, 5.351], [1.446, 8.645, 3.594], [10.923, 9.141, 5.662], [7.976, 9.711, 0.393], [7.017, 12.541, 10.739], [4.462, 8.244, 11.201], [9.161, 7.547, 3.122], [5.8, 1.666, 2.379], [3.145, 3.651, 2.144], [11.016, 0.004, 1.995], [11.482, 1.457, 5.202], [9.32, 1.108, 12.418]], "Se": [[9.978, 1.872, 6.717], [2.089, 1.993, 6.08], [3.67, 11.241, 4.334], [12.126, 13.797, 10.665], [10.281, 12.443, 10.598], [13.424, 2.135, 8.487], [5.76, 12.571, 1.035], [12.7, 4.755, 5.881], [12.903, 6.103, 7.791], [2.583, 6.784, 3.592], [0.922, 4.055, 11.315], [6.531, 6.334, 6.771], [3.116, 2.118, 11.219], [5.273, 13.763, 2.931], [0.327, 8.61, 5.523], [8.073, 6.046, 10.128], [0.297, 11.573, 10.703], [1.738, 0.055, 11.135], [6.627, 1.67, 10.118], [7.854, 10.895, 4.13], [3.715, 1.948, 13.393], [9.174, 9.312, 11.51], [8.94, 13.85, 1.235], [0.107, 12.206, 3.671], [8.634, 2.618, 11.057], [12.283, 0.132, 8.315], [3.629, 4.74, 8.08], [7.862, 8.355, 9.821], [5.096, 9.395, 5.954], [12.856, 10.833, 7.917], [13.946, 1.947, 13.494], [9.728, 4.14, 1.915], [0.866, 0.574, 0.719], [1.962, 7.766, 7.003], [1.456, 1.492, 8.253], [11.574, 4.875, 9.299], [11.07, 10.151, 10.416], [2.409, 4.358, 6.108], [11.402, 9.021, 0.657], [7.163, 13.948, 5.291], [0.255, 1.418, 2.834], [11.585, 3.419, 0.736], [2.262, 12.551, 2.798], [2.448, 10.251, 14.065], [0.934, 4.032, 13.694], [11.305, 4.101, 12.704], [4.579, 2.901, 3.709], [13.197, 7.509, 1.073], [9.395, 5.234, 8.402], [13.466, 10.684, 12.667], [5.795, 11.028, 9.662], [0.798, 11.764, 7.132], [3.787, 11.959, 13.22], [1.034, 3.642, 2.757], [2.658, 6.694, 14.212], [11.014, 13.786, 4.121], [8.216, 1.502, 0.13], [3.801, 12.932, 6.042], [6.39, 5.999, 1.273], [5.243, 3.878, 13.622], [10.952, 6.418, 12.763], [8.306, 2.994, 5.42]]}}, "run_times": ["melt and quench on a learned NEP in LAMMPS, and an anneal on PET-MAD-S 1.6, 6 runs (100 atoms): 732 to 1,389 s each on 4 vCPUs (AMD EPYC, Intel Xeon).", "r²SCAN+rVV10 relaxation in VASP, 6 runs (100 atoms): 1,047 to 2,803 s each on 16 vCPUs (AMD EPYC, Intel Xeon).", "r²SCAN response to a field in VASP, with no result, 3 runs: 96 to 123 s each on 16 vCPUs (Intel Xeon).", "r²SCAN+rVV10 elastic constants in VASP, 5 runs (100 atoms): 972 to 1,997 s each on 16 vCPUs (AMD EPYC, Intel Xeon).", "HSE06 levels in VASP, 4 runs (100 atoms): 181 to 587 s each on 16 vCPUs (AMD EPYC, Intel Xeon).", "r²SCAN optical spectrum in VASP, 4 runs (100 atoms): 471 to 974 s each on 16 vCPUs (AMD EPYC, Intel Xeon).", "r²SCAN response to a field in VASP (100 atoms): 3,052 s on 16 vCPUs (AMD EPYC).", "a step, with no result: 284 s on 16 vCPUs (Intel Xeon).", "r²SCAN+rVV10 elastic constants in VASP, with no result: 691 s on 16 vCPUs (AMD EPYC)."]}